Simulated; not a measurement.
{"formula": "Cs2NaLuBi2", "space_group": "Ibam", "property": "electric field gradients and quadrupole couplings", "method": {"name": "r²SCAN+rVV10", "program": "dft", "known_error": "In our tests on 74 crystals, 83 quadrupole couplings of various elements lay typically 10% from the measured ones, and within 25% four times in five, though small ones can be far off."}, "notes": ["The gradients are for atoms at rest. Vzz is the tensor's principal value of largest size. A coupling is the size of eQVzz/h, for the isotope's tabulated quadrupole moment Q (Stone, IAEA, INDC(NDS)-0833, 2021, and for Bi arXiv:2503.19488). The gradients are calculated with harder PAW data than usual, which can change the gradients at elements other than Bi by about a tenth.", "Spin–orbit coupling is left out, which can move the gradients at and beside Lu and Bi. In our tests it moved some heavy elements' by next to nothing, and Bi's in Bi₂Se₃ by over half.", "The remaining notes are on the crystal's structure and ground state.", "Without spin–orbit coupling, the gap in r²SCAN+rVV10 of a compound of Pb, Bi or Po can be far wider than the real one, as it is in PbTe and Bi₂Te₃.", "With spin–orbit coupling a gap in r²SCAN+rVV10 is usually too narrow, so it needn't be nearer the real one than the gap without."], "caution": "Some of these results are doubtful; see the notes after them.", "values": {"sites": {"Cs": {"Vzz_1e21_V_per_m2": -0.84, "asymmetry": 0.39, "isotope": "133Cs", "quadrupole_coupling_size_MHz": 0.069, "highest_NQR_line_MHz": 0.015}, "Na": {"Vzz_1e21_V_per_m2": -0.69, "asymmetry": 0.95, "isotope": "23Na", "quadrupole_coupling_size_MHz": 1.74, "highest_NQR_line_MHz": 0.992}, "Lu": {"Vzz_1e21_V_per_m2": -9.69, "asymmetry": 0.43, "isotope": "175Lu", "quadrupole_coupling_size_MHz": 818, "highest_NQR_line_MHz": 172}, "Bi": {"Vzz_1e21_V_per_m2": 20.5, "asymmetry": 0.11, "Vzz_axis": "at 87° to its shortest bond (to Lu)", "isotope": "209Bi", "quadrupole_coupling_size_MHz": 210, "highest_NQR_line_MHz": 34.9}}}, "structure": {"cell": {"a": 7.598, "b": 17.593, "c": 7.508}, "sites": [["Cs", "8j", 0.2181, 0.1788, 0], ["Na", "4a", 0, 0, 0.25], ["Lu", "4b", 0.5, 0, 0.25], ["Bi", "8j", 0.2239, 0.4047, 0]], "relaxed_in": "r²SCAN+rVV10", "starting_structure": "a guess, made by putting other elements into another crystal's structure, and relaxing or resizing it with learned potentials"}, "ground_state": {"method": "r²SCAN+rVV10", "program": "dft", "energy_above_hull_meV_per_atom": 0, "magnetic_order": "none"}, "notes_on_the_results": {"notes": ["Among the atoms of Bi, Vzz lies along 2 different directions.", "By Löwdin's projections, Bi's p orbital along the axis of Vzz holds 1.35 electrons, and the two across it 1.37 each on average. These counts move charge from anions to cations, so they compare only between sites with like neighbours, and to about 0.03 electron. In our tests an imbalance of under 0.2 electron followed the gradient poorly.", "Where the asymmetry is near 1, Vzz's sign and axis say little."]}, "run_times": {"this_property": ["r²SCAN+rVV10 single point with electric field gradients (12 atoms, 75 k-points, 800 eV cutoff): 3.5 min on 4 vCPUs (Intel Xeon).", "r²SCAN+rVV10 single point (12 atoms, 75 k-points): 1.9 min on 4 vCPUs (Intel Xeon).", "Together these used 22 vCPU-minutes."]}}